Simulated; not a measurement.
{"material": "amorphous SiO₂/largely crystalline HfO₂ with an oxide layer of 50% Ge and 50% La", "family": "dipole layers between amorphous silica and largely crystalline hafnia", "design": {"dopant": "Ge", "codopant": "La", "share": 50}, "added_cations_1e14_per_cm2": {"Ge": 3.63, "La": 3.63}, "method": "Learned potentials made this structure. NEP89 quenched the two films, and PET-MAD relaxed them, and then, with every mass set to 25 u, melted the middle of the stack at 5000 K, held it at 3200 K for 4.5 ps, cooled it to 1400 K in 9 ps and then to 100 K, and relaxed it. r²SCAN at 500 eV (PAW, Γ point, dipole correction) then relaxed it for up to 12 steps, towards 0.12 eV/Å. Atoms tagged 0 stayed where the potentials put them, and those tagged 2 moved as one body. The undoped stacks' and crystalline oxides' values were calculated beforehand in the DFT code, with the same PAW files. A threshold shift is the vacuum step of a blank, which is the same stack with a layer of HfO₂, less this stack's.", "check_against_measurements": "This method missed its check: for six elements, differences between mean shifts were 0.32 V off, where 0.25 was allowed and predicting no change gives 0.44. That supports a large change's direction, and not its size. The other quantities are unchecked. No measured shift was compared for Ge.", "limits": "There is no silicon channel, gate metal or fixed charge, and the layer was put at the interface by hand. The potentials have no explicit long-range electrostatics. PET-MAD's energies favour large dipoles more than r²SCAN's do, so it probably exaggerates differences between layers. The slab's free faces can set its gap. The melt's height is fixed by an assumed volume for each oxide, which the added thickness mostly repeats.", "note": "This is one small glass. Its step scatters from glass to glass by 0.6 to 1.2 V, depending on the layer, so only the mean of many is a prediction. A state's shares are as the DFT code divides it among the atoms, and another division would give other shares.", "zero_of_the_shifts": "The blank only adds HfO₂ to HfO₂, which should shift nothing, yet its vacuum step lies 0.26 ± 0.05 V from that of the stack with no layer, for an unknown cause. So the zero of these shifts is unsure by about that much, and those from the blank were mostly more negative than the measured ones.", "threshold_shift_of_all_cells_V": {"mean": -0.325, "standard_error": 0.071, "cells": 128, "mean_from_the_stack_with_no_layer": -0.06}, "r2SCAN": {"vacuum_step_hafnia_less_silica_eV": -1.169, "slab_gap_eV": 4.134, "highest_filled_state_shares": {"O": 0.95, "Si": 0.0, "Hf": 0.03, "Ge": 0.01, "La": 0.01}, "lowest_empty_state_shares": {"O": 0.43, "Si": 0.01, "Hf": 0.25, "Ge": 0.09, "La": 0.21}, "threshold_shift_V": -0.42, "largest_force_left_eV_per_angstrom": 1.01, "dopants": {"Ge": {"effective_coordination_number": 4.12, "oxygen_bond_angstrom": 1.774, "share_of_its_oxygens_on_Si": 0.29, "share_of_its_oxygens_on_Hf": 0.59}, "La": {"effective_coordination_number": 5.79, "oxygen_bond_angstrom": 2.474, "share_of_its_oxygens_on_Si": 0.35, "share_of_its_oxygens_on_Hf": 0.65}}, "Si_O_Si_bridges": 43, "oxygens_on_one_Si": 10, "O_O_bonds": 0}, "structure_from_the_learned_potentials": {"cell_angstrom": [10.5, 10.5, 29.0], "elements": "O Si O O Si O O O O O O O Si Si O O Si Si O O Si O O O O O O Si Si O Si Si O Si Si Si O Si O O O Si Si O O O O O Si Si O O Si Si O O O O O O Si O O O O Si O O O O Si O O O O Hf O O Hf O O O O O O O Hf O O O O O O Hf O O O O Hf O O O Hf Hf O O Hf Hf O O O O O O O O Hf O Hf O Hf Hf O Hf O Hf O Hf O Hf Hf O Hf O O Hf O Hf Hf O O Hf O Hf Ge O La O O O Ge O O Ge La O La O O O La Ge O O O O", "tags": "1110101000100111000001001001111110110001010111110001001000010100101100101222221122111122212121221122121111222111111212221222212121112121222112111111111111111111111111", "positions_angstrom": [[3.014, 5.595, 10.498], [0.455, 9.629, 14.037], [8.553, 0.037, 11.535], [10.174, 3.996, 5.193], [5.818, 2.774, 10.992], [6.128, 1.006, 5.671], [5.586, 1.443, 10.113], [4.032, 7.667, 8.294], [0.287, 7.834, 7.509], [8.171, 8.088, 7.859], [3.738, 7.69, 12.186], [9.475, 1.37, 5.584], [5.433, 10.312, 6.566], [3.362, 4.244, 9.606], [9.82, 8.784, 9.873], [6.409, 0.501, 14.202], [9.619, 8.668, 8.259], [2.504, 10.096, 6.827], [2.319, 4.42, 5.572], [2.261, 8.677, 6.025], [0.765, 8.012, 5.965], [6.941, 7.007, 9.952], [1.303, 0.606, 6.454], [10.314, 9.224, 5.354], [8.577, 7.811, 11.9], [5.412, 8.695, 6.248], [7.575, 3.194, 5.495], [2.547, 6.897, 11.365], [4.63, 9.031, 11.846], [4.83, 3.866, 10.28], [7.068, 7.249, 11.565], [8.659, 1.61, 10.984], [10.251, 4.368, 9.803], [4.936, 7.294, 6.99], [5.12, 1.117, 13.507], [0.632, 3.334, 10.729], [6.409, 2.52, 7.798], [6.594, 1.3, 8.859], [6.242, 6.45, 7.438], [2.14, 3.226, 10.044], [8.523, 5.543, 8.417], [9.384, 9.152, 11.403], [10.264, 0.127, 6.238], [8.079, 1.248, 9.445], [0.496, 3.939, 12.2], [1.463, 6.618, 12.569], [6.885, 5.89, 12.4], [6.14, 8.502, 12.045], [9.132, 2.937, 5.902], [0.816, 5.0, 5.826], [6.099, 10.469, 8.048], [2.115, 7.929, 10.185], [6.217, 2.586, 6.172], [9.75, 4.507, 8.291], [1.856, 8.839, 14.335], [9.269, 3.171, 7.506], [0.504, 5.069, 7.424], [4.152, 6.164, 6.114], [0.719, 6.55, 5.261], [4.31, 9.358, 10.299], [3.755, 4.588, 6.344], [4.204, 2.029, 14.53], [2.544, 9.824, 8.419], [3.454, 4.271, 7.908], [0.091, 9.296, 12.484], [7.463, 6.754, 8.43], [3.34, 6.23, 14.627], [7.47, 3.003, 11.09], [3.888, 0.28, 6.424], [4.923, 3.544, 5.846], [3.246, 8.682, 9.287], [9.679, 10.195, 7.701], [7.055, 1.443, 17.728], [2.827, 2.294, 21.787], [0.102, 2.286, 21.981], [4.232, 7.536, 22.277], [2.86, 0.537, 23.738], [8.111, 0.538, 23.738], [7.909, 2.837, 16.555], [4.821, 0.562, 16.608], [0.095, 5.782, 21.986], [8.105, 4.037, 23.752], [1.437, 0.51, 19.883], [6.661, 3.596, 19.547], [6.764, 0.517, 20.024], [3.917, 9.185, 18.246], [9.478, 4.033, 22.277], [2.856, 4.035, 23.747], [0.421, 0.531, 23.796], [9.369, 2.386, 17.975], [2.819, 5.78, 21.79], [8.294, 7.419, 16.175], [8.069, 5.78, 21.791], [8.432, 5.697, 19.428], [8.078, 2.296, 21.791], [0.102, 9.281, 21.978], [7.461, 4.702, 14.936], [4.072, 7.496, 20.147], [1.569, 2.285, 23.369], [8.108, 7.534, 23.742], [3.741, 5.846, 18.143], [5.667, 7.54, 23.807], [5.042, 7.451, 18.324], [0.143, 0.553, 18.343], [5.728, 6.383, 16.445], [9.985, 6.276, 18.082], [4.232, 4.037, 22.276], [6.82, 2.288, 23.374], [5.348, 9.285, 21.985], [6.399, 6.142, 19.065], [9.208, 4.004, 20.159], [1.585, 4.112, 19.269], [1.484, 7.462, 19.799], [3.995, 4.09, 20.138], [9.342, 0.507, 20.036], [0.417, 7.534, 23.802], [5.214, 4.295, 18.492], [5.671, 0.537, 23.799], [9.483, 7.532, 22.274], [5.664, 4.037, 23.806], [8.028, 9.398, 19.63], [4.237, 0.539, 22.273], [2.856, 7.534, 23.744], [6.815, 5.786, 23.377], [5.353, 2.289, 21.984], [8.029, 2.21, 19.661], [5.345, 5.788, 21.99], [2.456, 9.182, 19.644], [2.826, 9.284, 21.788], [2.533, 5.819, 19.789], [10.253, 7.9, 16.937], [8.834, 7.589, 20.098], [1.568, 9.281, 23.369], [8.876, 2.222, 12.82], [8.078, 9.284, 21.79], [2.609, 2.284, 19.592], [0.414, 4.032, 23.803], [9.488, 0.533, 22.272], [6.818, 9.286, 23.371], [3.939, 0.546, 20.118], [1.073, 9.278, 17.886], [1.564, 5.781, 23.373], [6.462, 9.026, 18.304], [5.269, 0.347, 18.592], [7.418, 5.93, 16.225], [9.931, 3.409, 15.135], [7.401, 9.838, 15.854], [9.067, 9.583, 17.838], [3.164, 3.617, 16.2], [10.236, 1.964, 10.629], [1.889, 7.07, 14.27], [0.646, 0.768, 14.18], [8.641, 1.264, 15.477], [4.259, 2.205, 16.336], [4.853, 4.703, 14.518], [1.539, 1.92, 17.802], [8.891, 4.641, 12.828], [5.365, 2.458, 12.518], [4.256, 2.344, 18.313], [4.37, 10.385, 12.716], [0.943, 4.112, 16.956], [9.794, 1.866, 14.258], [9.876, 9.172, 15.165], [0.772, 6.63, 15.597], [5.747, 3.393, 16.527], [7.993, 4.766, 17.464]]}, "structure_after_r2SCAN": {"cell_angstrom": [10.5, 10.5, 29.0], "elements": "O Si O O Si O O O O O O O Si Si O O Si Si O O Si O O O O O O Si Si O Si Si O Si Si Si O Si O O O Si Si O O O O O Si Si O O Si Si O O O O O O Si O O O O Si O O O O Si O O O O Hf O O Hf O O O O O O O Hf O O O O O O Hf O O O O Hf O O O Hf Hf O O Hf Hf O O O O O O O O Hf O Hf O Hf Hf O Hf O Hf O Hf O Hf Hf O Hf O O Hf O Hf Hf O O Hf O Hf Ge O La O O O Ge O O Ge La O La O O O La Ge O O O O", "tags": "1110101000100111000001001001111110110001010111110001001000010100101100101222221122111122212121221122121111222111111212221222212121112121222112111111111111111111111111", "positions_angstrom": [[2.941, 5.601, 10.366], [0.431, 9.302, 13.888], [8.754, -0.365, 11.38], [10.174, 3.996, 5.193], [5.835, 2.908, 10.853], [6.128, 1.006, 5.671], [5.577, 1.502, 10.075], [4.032, 7.667, 8.294], [0.287, 7.834, 7.509], [8.171, 8.088, 7.859], [3.823, 7.602, 12.102], [9.475, 1.37, 5.584], [5.433, 10.312, 6.566], [3.314, 4.236, 9.554], [9.938, 8.469, 9.81], [6.183, 0.947, 14.375], [9.619, 8.668, 8.259], [2.504, 10.096, 6.827], [2.319, 4.42, 5.572], [2.261, 8.677, 6.025], [0.765, 8.012, 5.965], [6.889, 7.001, 9.922], [1.303, 0.606, 6.454], [10.314, 9.224, 5.354], [8.628, 7.479, 11.848], [5.412, 8.695, 6.248], [7.575, 3.194, 5.495], [2.571, 6.873, 11.295], [4.729, 8.931, 11.778], [4.768, 3.937, 10.205], [7.047, 7.109, 11.533], [8.932, 1.178, 10.856], [10.216, 4.202, 9.798], [4.936, 7.294, 6.99], [4.99, 1.198, 13.321], [0.647, 3.137, 10.661], [6.409, 2.52, 7.798], [6.594, 1.3, 8.859], [6.242, 6.45, 7.438], [2.149, 3.164, 9.99], [8.523, 5.543, 8.417], [9.535, 8.736, 11.331], [10.264, 0.127, 6.238], [8.061, 1.147, 9.496], [0.427, 3.588, 12.166], [1.532, 6.428, 12.459], [6.709, 5.8, 12.345], [6.256, 8.449, 12.058], [9.132, 2.937, 5.902], [0.816, 5.0, 5.826], [6.099, 10.469, 8.048], [2.14, 7.985, 10.197], [6.217, 2.586, 6.172], [9.75, 4.507, 8.291], [1.808, 8.59, 14.35], [9.269, 3.171, 7.506], [0.504, 5.069, 7.424], [4.152, 6.164, 6.114], [0.719, 6.55, 5.261], [4.4, 9.325, 10.253], [3.755, 4.588, 6.344], [3.745, 1.946, 14.004], [2.544, 9.824, 8.419], [3.454, 4.271, 7.908], [0.28, 8.867, 12.321], [7.463, 6.754, 8.43], [3.321, 6.198, 14.63], [7.37, 3.338, 10.834], [3.888, 0.28, 6.424], [4.923, 3.544, 5.846], [3.269, 8.693, 9.279], [9.679, 10.195, 7.701], [6.503, 0.792, 16.975], [2.42, 1.682, 21.178], [-0.306, 1.673, 21.372], [3.824, 6.923, 21.668], [2.452, -0.075, 23.129], [7.703, -0.075, 23.129], [7.284, 2.213, 15.784], [3.948, 0.17, 15.998], [-0.312, 5.17, 21.377], [7.698, 3.424, 23.144], [1.015, -0.068, 19.339], [6.362, 3.1, 19.03], [6.32, -0.049, 19.332], [3.493, 8.572, 17.564], [9.07, 3.42, 21.668], [2.448, 3.422, 23.138], [0.013, -0.082, 23.188], [8.856, 1.713, 17.378], [2.411, 5.168, 21.181], [8.134, 6.787, 15.52], [7.661, 5.168, 21.182], [7.954, 5.04, 18.902], [7.67, 1.684, 21.182], [-0.306, 8.668, 21.369], [7.013, 4.118, 14.415], [3.674, 6.933, 19.528], [1.161, 1.673, 22.76], [7.7, 6.921, 23.133], [3.415, 5.235, 17.541], [5.259, 6.928, 23.198], [4.657, 6.88, 17.621], [-0.291, -0.003, 17.79], [5.527, 6.019, 15.86], [9.568, 5.6, 17.582], [3.824, 3.424, 21.668], [6.412, 1.676, 22.765], [4.94, 8.673, 21.376], [5.978, 5.606, 18.491], [8.857, 3.371, 19.561], [1.198, 3.54, 18.82], [1.095, 6.868, 19.081], [3.614, 3.533, 19.605], [8.905, -0.122, 19.46], [0.009, 6.921, 23.193], [4.85, 3.754, 18.019], [5.264, -0.076, 23.19], [9.076, 6.919, 21.665], [5.256, 3.424, 23.197], [7.546, 8.805, 19.04], [3.829, -0.074, 21.664], [2.448, 6.921, 23.135], [6.408, 5.173, 22.768], [4.945, 1.677, 21.375], [7.611, 1.595, 19.04], [4.937, 5.176, 21.382], [2.084, 8.618, 19.022], [2.418, 8.672, 21.18], [2.185, 5.254, 19.178], [9.941, 7.278, 16.575], [8.376, 6.984, 19.486], [1.16, 8.668, 22.76], [8.699, 1.876, 12.378], [7.67, 8.671, 21.181], [2.17, 1.709, 19.04], [0.006, 3.42, 23.194], [9.08, -0.08, 21.663], [6.41, 8.673, 22.762], [3.536, -0.098, 19.472], [0.694, 8.765, 17.355], [1.156, 5.168, 22.764], [6.056, 8.472, 17.604], [4.768, -0.23, 17.834], [7.138, 5.361, 15.682], [9.445, 3.045, 14.65], [7.378, 9.25, 15.338], [8.65, 8.964, 17.278], [2.395, 3.14, 15.739], [10.425, 1.659, 10.432], [1.814, 6.833, 14.185], [0.524, 0.453, 13.879], [8.556, 0.663, 14.984], [3.612, 1.879, 15.837], [4.462, 4.398, 14.083], [1.069, 1.366, 17.295], [8.72, 4.451, 12.566], [5.341, 2.495, 12.354], [3.804, 1.858, 17.804], [4.578, 10.266, 12.669], [0.273, 3.557, 16.613], [9.628, 1.488, 13.857], [9.72, 8.728, 14.8], [0.574, 6.199, 15.275], [5.174, 3.011, 16.059], [7.575, 4.132, 16.899]]}, "run_times": ["melt and quench of 2 cells with the learned potential PET-MAD, 64 runs (166 atoms): 2,904 to 7,029 s each on 4 vCPUs (AMD EPYC, Intel Xeon).", "r²SCAN relaxation, 128 runs (166 atoms): 100 to 1,535 s each on 16 vCPUs (AMD EPYC, Intel Xeon).", "HSE06 single point, 4 runs (166 atoms): 404 to 807 s each on 16 vCPUs (AMD EPYC, Intel Xeon)."]}